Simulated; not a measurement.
{"formula": "ScMgAu2Zn2", "space_group": "P-3m1", "property": "surface energy and work function", "of": {"face": "(1 0 -1 0)", "terminations": ["AuZn, with AuZn at 1.28 Å beneath it as cut", "ScMg, with AuZn at 1.28 Å beneath it as cut"]}, "method": {"name": "r²SCAN on a slab", "program": "dft", "known_error": "In our r²SCAN tests, work functions were 0.2 eV too low on average and up to 0.7 (37 faces of 16 crystals), and five elements' mean surface energies within 21% of measurement; compounds' are untested."}, "notes": ["The surface stress is rough: in our test on one face of a metal, it went from 0.8 to 1.9 N/m with the mesh and the thickness.", "The slab's two sides differ, so its energy and stress are their means, and any pair of numbers is in the order of the terminations.", "The slab is bare and stoichiometric. A learned potential (PET-OMat) chose its cut and starting positions, from which r²SCAN relaxed it, with its middle held. A reconstruction may have been missed, and no other thickness was tried.", "The values leave out spin–orbit coupling."], "values": {"mean_surface_energy_J_per_m2": 1.42, "work_function_eV": [4.01, 3.32], "mean_tensile_surface_stress_averaged_over_directions_N_per_m": 0.3, "outer_atoms_move_out_from_slab_middle_A": [{"Zn": -0.07, "Au": -0.15}, {"Mg": -0.13, "Sc": -0.44}]}, "structure": {"cell": {"a": 4.439, "c": 6.154}, "sites": [["Sc", "1a", 0, 0, 0], ["Mg", "1b", 0, 0, 0.5], ["Au", "2d", "1/3", "2/3", 0.2509], ["Zn", "2d", "1/3", "2/3", 0.7387]], "relaxed_in": "r²SCAN", "starting_structure": "a calculated one from the Alexandria database", "slab": {"atoms": 24, "thickness_A": 15.4, "surface_cell": {"a": 4.44, "b": 6.15, "gamma": 90.0}}}, "ground_state": {"method": "r²SCAN", "program": "dft", "energy_above_hull_meV_per_atom": 5, "magnetic_order": "none"}, "notes_on_the_results": {"notes": ["The cut breaks 11.0 Mg–Au (2.99 Å), 11.0 Mg–Zn (2.95 Å), 11.0 Sc–Au (2.99 Å), 11.0 Sc–Zn (3.03 Å) and 7.3 Au–Zn (2.56 Å) bonds per nm², for the two new faces together.", "Another cut of this face gives 1.42 J/m², as the mean of its two sides.", "Another cut of this face gives 1.5 J/m²."]}, "run_times": {"this_property": ["The learned potential PET-OMat, first guess at the structure, which DFT may not use (6 atoms): 9 s on 4 vCPUs (AMD EPYC).", "The learned potential PET-OMat, screening and relaxations of candidate slabs, 3 runs (at most 112 atoms): from 50 s (1 face) to 4.3 min (13 faces) on 16 vCPUs, summing to 5.9 min.", "r²SCAN relaxation in a fixed cell, 7 runs (cell with vacuum): from 20 s (18 atoms, 81 k-points, 4 steps) to 99 s (60 atoms, 27 k-points, 5 steps) on 16 vCPUs (AMD EPYC), summing to 7.0 min.", "r²SCAN single point, 10 runs: from 15 s (18 atoms, 169 k-points, cell with vacuum) to 90 s (60 atoms, 52 k-points, cell with vacuum) on 16 vCPUs (AMD EPYC), summing to 8.2 min.", "r²SCAN single point, 3 runs (6 atoms): from 32 s (1,859 k-points) to 2.2 min (2,080 k-points) on 4 vCPUs (Intel Xeon), summing to 4.9 min.", "Together these used 6.0 vCPU-hours.", "These runs were for 7 cuts of its faces together."]}}